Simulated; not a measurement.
{"formula": "V2NiPd6", "space_group": "Fmmm", "property": "magnetic moments under pressure", "method": {"name": "r²SCAN, from cells of slightly less and more volume with the shape and atoms relaxed, at 0 K", "program": "dft", "known_error": "In our tests of r²SCAN on three strongly magnetic metals, the net moment's fall with pressure was within 12% of the measured one in two of them, but three times too small in YFe₂, and in 29 crystals whose d ln m/d ln V was 1 or more, another meta-GGA found no magnetic order in half, and typically differed by a factor of two in the rest."}, "notes": ["The remaining notes are on the crystal's structure and ground state.", "r²SCAN can give a metal moments that are too large, or that the real one lacks, and can choose the wrong order."], "caution": "The crystal's structure or ground state is in some doubt; see the notes after the results.", "values": {"log_moment_slope_with_log_volume": 2.42, "hydrostatic_bulk_modulus_GPa": 181}, "structure": {"cell": {"a": 3.894, "b": 11.24, "c": 11.597}, "sites": [["V", "8i", 0, 0, 0.3418], ["Ni", "4a", 0, 0, 0], ["Pd", "8h", 0, 0.3402, 0], ["Pd", "16m", 0, 0.1553, 0.1674]], "relaxed_in": "r²SCAN", "starting_structure": "a calculated one from the Alexandria database"}, "ground_state": {"method": "r²SCAN", "program": "dft", "energy_above_hull_meV_per_atom": 9, "magnetic_order": "ferrimagnetic", "kind_of_order_is_decided_in_this_method": false}, "notes_on_the_results": {"notes": ["With 2% less and more volume (steps of 0.02 in ln V), and the shape and atoms relaxed, in the same magnetic order, the pressure changes by +3.84 and −3.41 GPa, which is a bulk modulus of 181 GPa. Each 1% of volume changes a by 0.33%, b by 0.34% and c by 0.33%.", "The integral of the spin density's size, which is 0.43 μB per atom, changes by −4.78% when squeezed and by +4.91% when stretched, so d ln m/d ln V is 2.42. The net moment changes by −0.034 and +0.035 μB per formula unit.", "The remaining notes are on the crystal's structure and ground state.", "The magnetic order is undecided, since the lowest states are too close to rank with confidence."]}, "run_times": {"this_property": ["r²SCAN relaxation in a fixed cell, 6 runs (9 atoms, 648 k-points, spin-polarised): from 40 s (1 step) to 63 s (3 steps) on 16 vCPUs (Intel Xeon), summing to 4.6 min."]}}